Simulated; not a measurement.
{"series": "Selective deposition: MoCl₅ [molybdenum pentachloride], after AcOH [acetic acid], on two surfaces. The first is each member in turn, and the second is amorphous SiO₂ with 4.1 OH per nm²", "what_changes": "the first surface", "about": "These values are gathered from the members' own records, and the series may have further members that aren't given here. A pair of members is compared in the methods that have both. The methods disagree on it if two put it in opposite orders, each by more than any stated margin, and it's otherwise too close to tell if one is within that margin. Signs are counted likewise. A percentage is null where the mean size is within the margin. Agreement between methods doesn't show that they're right.", "quantities": [{"quantity": "the inhibitor's binding energy on the first clean surface less that on the second, in eV, which is negative where the first binds it more strongly", "methods_and_checks": ["Plane-wave PAW DFT, on periodic slabs. Learned potentials quenched any glass and proposed the poses and paths, and r²SCAN+rVV10 refined the lowest, so it gives the structures, bond lengths and charges. The other functionals' energies are single points on those structures, with hybrids only where the slab has a gap. A lower pose or path may exist, and only a few sorts of first reaction were searched. This method's transition states missed our check against measurements: r²SCAN+rVV10 put 18 of 19, mostly of small molecules on silicon and metals, lower against the gas than experiments do, and was off by 0.38 eV on average (76% of their mean size, or 3.7 decades in a rate at 250 °C), and rev-vdW-DF2 by 0.30 eV (59%). A second check judged r²SCAN+rVV10's mean errors by pass marks that we fixed beforehand. Its measurements are mostly of small molecules, and its desorptions mostly of weakly bound ones, near 200 K. The 55 free-energy barriers to desorption from metals were 22% off, mostly too high, which passes, but is no better than guessing one value for all (rev-vdW-DF2 was 30% off, mostly too low, and misses). Without Au and Ag r²SCAN+rVV10's error is 32%, which would miss. The 31 on bare oxides and graphite were 18% off, which passes (rev-vdW-DF2 was 29% off, and misses). The 20 prefactors of desorption were 1.5 decades off, mostly too high, which only just passes, but is no better than guessing one value for all. The 16 free-energy barriers to a first reaction on metals were 26% off, mostly too low, which misses (rev-vdW-DF2 was 26% off, mostly too low, and misses). The 14 free-energy barriers to a layer's decomposition on metals were 51% off, mostly too high, which misses, and is no better than guessing one value for all (rev-vdW-DF2 was 50% off, and misses). The worst was four times too high, in a perfect layer that left its fragments no free site, and 3 more layers gave no value. The 10 chances that a precursor reacts at a collision were 4.2 decades off, too high in 8, which misses, and is no better than guessing one value for all (rev-vdW-DF2 was 4.0 decades off, too high in 8, and misses). About half of those references are our estimates from the dose that saturates a face, whereas the calculation is for its best site. The 12 chances that H₂ or CH₄ reacts at a collision with a metal were 1.6 decades off, too high in 12, which passes (rev-vdW-DF2 was 1.0 decades off, too high in 10, and passes). The 43 full layers' densities were 27% off, which misses. On metals the outcome was right for 42 of 43 molecules that react on heating, and 18 of 27 that leave whole, which misses. Another 5 of its slowest cases hadn't ended. No rate was checked for a precursor of Mo, Ru or Hf, on a native oxide, or for any precursor on a layer. These are calculated steps on ideal slabs, and no forecast of whether or where a film grows, even where the methods agree. A rule that we built on such steps called 22 of 50 published cases of selective deposition rightly (44%), where always saying “no selectivity” gets 25."], "members": [{"member": "Cu₂O(100) with 5.6 bridging OH per nm² (a model of copper's native oxide)", "r²SCAN+rVV10": 0.16, "rev-vdW-DF2": 0.26, "optB88-vdW": 0.29, "HSE06-D3(BJ)": 0.23}, {"member": "Si(100)-(2×1), with one H on each dimer atom", "note": "Our H-terminated Si(100) is taken to keep all its H, but a dimer's loss of H₂ costs only 2.2 eV on average in r²SCAN+rVV10. So a hot face has some bare dimers, whose reactions are left out, and can outweigh those that are given.", "r²SCAN+rVV10": 0.74, "rev-vdW-DF2": 0.73, "optB88-vdW": 0.77, "HSE06-D3(BJ)": 0.75, "ωB97M-V": 0.63}, {"member": "TiN(111), with a full layer of O in the places of the next N, and H on one O in three", "note": "Our oxidised TiN ends in a closed, ordered layer, in which each O is bonded to three Ti, with no terminal OH or open Ti. In r²SCAN+rVV10 at 250 °C, eight inhibitors reacted 3 to 26 decades more slowly on it than on our amorphous TiO₂, so a real, disordered oxide on TiN may be far more reactive.", "r²SCAN+rVV10": 0.14, "rev-vdW-DF2": 0.16, "optB88-vdW": 0.21}, {"member": "a disordered RuO₂ layer on Ru(0001), with 3.8 OH per nm² (a model of ruthenium's native oxide)", "r²SCAN+rVV10": -0.41, "rev-vdW-DF2": -0.18, "optB88-vdW": -0.18}, {"member": "amorphous MoO₃ with 4.1 OH per nm² (a model of molybdenum's native oxide)", "note": "Its binding on oxidised Mo has these doubts. D3's coefficients for Mo switch near these structures, by a step of about 0.17 eV for each such atom, so HSE06-D3(BJ)'s values are less sure.", "r²SCAN+rVV10": -0.06, "rev-vdW-DF2": 0.01, "optB88-vdW": 0.04, "HSE06-D3(BJ)": 0.19, "ωB97M-V": 0.06}, {"member": "amorphous Si₃N₄ with 4.3 NH₂ and 4.3 NH per nm²", "r²SCAN+rVV10": 0.08, "rev-vdW-DF2": 0.11, "optB88-vdW": 0.14, "HSE06-D3(BJ)": 0.07, "ωB97M-V": 0.11}, {"member": "amorphous WO₃ with 4.1 OH per nm² (a model of tungsten's native oxide)", "note": "Its binding on oxidised W has these doubts. D3's coefficients for W switch near these structures, by a step of about 0.13 eV for each such atom, so HSE06-D3(BJ)'s values are less sure.", "r²SCAN+rVV10": -0.04, "rev-vdW-DF2": 0.01, "optB88-vdW": -0.01, "HSE06-D3(BJ)": 0.14, "ωB97M-V": -0.02}, {"member": "bare C54-TiSi₂(001)", "note": "Its binding on TiSi₂(001) has these doubts. The face has rearranged under the bound molecule, in that 3 of its Si–Si bonds parted. The binding includes that, and no barrier to it was searched for.", "r²SCAN+rVV10": -1.14, "rev-vdW-DF2": -1.01, "optB88-vdW": -0.92}, {"member": "bare Co(0001)", "r²SCAN+rVV10": 0.23, "rev-vdW-DF2": 0.33, "optB88-vdW": 0.42}, {"member": "bare Cu(111)", "r²SCAN+rVV10": 0.43, "rev-vdW-DF2": 0.58, "optB88-vdW": 0.66}, {"member": "bare Mo(110)", "note": "Its binding on Mo(110) has these doubts. The bound molecule has a bond far longer than in the gas (C–O, by 20%), so it's only loosely called whole.", "r²SCAN+rVV10": -0.84, "rev-vdW-DF2": -0.64, "optB88-vdW": -0.54}, {"member": "bare Pt(111)", "note": "Its binding on Pt(111) has these doubts. The program warned of the electronic state or energy of the bound molecule (unconfirmed nonmagnetic state).", "r²SCAN+rVV10": 0.23, "rev-vdW-DF2": 0.39, "optB88-vdW": 0.5}, {"member": "bare Ru(0001)", "r²SCAN+rVV10": -0.01, "rev-vdW-DF2": 0.13, "optB88-vdW": 0.24}, {"member": "bare TiN(100)", "note": "Its binding on TiN(100) has these doubts. The program warned of the electronic state or energy of the bound molecule (density in vacuum).", "r²SCAN+rVV10": -0.11, "rev-vdW-DF2": 0.0, "optB88-vdW": 0.07}, {"member": "bare cubic TaN(100), distorted", "note": "Its binding on TaN(100) has these doubts. The single point of the bound molecule has a force of 0.14 eV/Å, where the run that made its structure had 0.02. That run had no spin, and the single point has moments. Our TaN(100) has only three planes, which may be too few. ", "r²SCAN+rVV10": -0.7, "rev-vdW-DF2": -0.42, "optB88-vdW": -0.44}, {"member": "wurtzite CoO(0001) with 5.7 bridging OH per nm² (a model of cobalt's native oxide)", "note": "On the cobalt oxide, rev-vdW-DF2 and optB88-vdW nearly close the slab's gap (to 0.1 and 0.2 eV, against 0.9 in r²SCAN+rVV10 and 2.6 in HSE06-D3(BJ)), so their values there deserve less trust. For two layers' loss by heat they put the products 0.4 to 1.1 eV (18 to 36%) below r²SCAN+rVV10's, where HSE06-D3(BJ) put them 0.3 eV above.", "r²SCAN+rVV10": 0.27, "rev-vdW-DF2": 0.37, "optB88-vdW": 0.4, "HSE06-D3(BJ)": 0.32}], "agreement": {"margin": 0.05, "all methods": {"on_each_member's_sign": {"agree": 12, "disagree": 2, "too_close_to_tell": 2}, "on_each_pair's_order": {"agree": 104, "disagree": 4, "too_close_to_tell": 12}}, "rev-vdW-DF2 against r²SCAN+rVV10": {"on_each_member's_sign": {"agree": 12, "disagree": 0, "too_close_to_tell": 4}, "on_each_pair's_order": {"agree": 108, "disagree": 0, "too_close_to_tell": 12}, "mean_difference": 0.116, "mean_absolute_difference_as_percent_of_the_mean_size": 33.6, "mean_absolute_difference_in_changes_between_members_as_percent_of_their_mean_size": 16.6}, "optB88-vdW against r²SCAN+rVV10": {"on_each_member's_sign": {"agree": 12, "disagree": 1, "too_close_to_tell": 3}, "on_each_pair's_order": {"agree": 108, "disagree": 2, "too_close_to_tell": 10}, "mean_difference": 0.167, "mean_absolute_difference_as_percent_of_the_mean_size": 47.9, "mean_absolute_difference_in_changes_between_members_as_percent_of_their_mean_size": 19.4}, "HSE06-D3(BJ) against r²SCAN+rVV10": {"on_each_member's_sign": {"agree": 4, "disagree": 1, "too_close_to_tell": 1}, "on_each_pair's_order": {"agree": 11, "disagree": 2, "too_close_to_tell": 2}, "mean_difference": 0.0917, "mean_absolute_difference_as_percent_of_the_mean_size": 42.2, "mean_absolute_difference_in_changes_between_members_as_percent_of_their_mean_size": 36.5}, "ωB97M-V against r²SCAN+rVV10": {"on_each_member's_sign": {"agree": 2, "disagree": 1, "too_close_to_tell": 1}, "on_each_pair's_order": {"agree": 4, "disagree": 0, "too_close_to_tell": 2}, "mean_difference": 0.015, "mean_absolute_difference_as_percent_of_the_mean_size": 30.4, "mean_absolute_difference_in_changes_between_members_as_percent_of_their_mean_size": 27.8}}}]}